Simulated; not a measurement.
{"formula": "ZnSeO3", "space_group": "Pnma", "property": "Seebeck coefficient against doping and temperature", "of": {"carriers": "holes"}, "method": {"name": "Boltzmann equation at a constant relaxation time, on HSE06's bands with spin–orbit coupling, as our own script fitted them to its levels and r²SCAN's", "program": "The DFT code and BoltzTraP2 26.3.1", "known_error": "In our only tests with gaps over 1 eV in r²SCAN, on three oxides and TiCoSb, whose gaps reach 2.2 eV, it fell short of all 14 measured coefficients, typically by a third."}, "notes": ["BoltzTraP2 interpolated the bands from 237 k-points that symmetry leaves distinct, and misses further points near the edges by about 1 meV.", "Each mass is that of one parabolic band with as many holes and the same conductivity or Seebeck coefficient.", "The values without an axis are for grains of all orientations side by side.", "While one sign of carrier conducts, the coefficient depends on how the relaxation time changes with energy, and not on its length. The second set of values has scattering in proportion to the density of states, which in doped crystals missed measurements by more, nearly always falling short, and sometimes had the wrong sign.", "Doping only moves the Fermi level in the static crystal's bands, which is crude at 10²¹ per cm³. Phonon drag and polarons are left out, and whether the crystal can be so doped or so heated isn't calculated.", "The remaining notes are on the crystal's structure and ground state.", "A real form can lie above another if it is made at high pressure or temperature. DFT can also misrank two forms, as r²SCAN puts rutile above anatase, and hcp Co above bcc.", "The gap in r²SCAN is typically 20 to 30% too narrow, by our tests."], "caution": "Some of these results are doubtful; see the notes after them.", "structure": {"cell": {"a": 5.929, "b": 7.661, "c": 5.046}, "sites": [["Zn", "4a", 0, 0, 0], ["Se", "4c", 0.0271, 0.25, 0.484], ["O", "4c", 0.0743, 0.25, 0.8203], ["O", "8d", 0.1878, 0.0777, 0.3679]], "relaxed_in": "r²SCAN", "starting_structure": "a calculated one from the Materials Project"}, "values": {"net_doping_per_cm3": [1e+18, 1e+19, 1e+20, 1e+21], "seebeck_coefficient_microvolt_per_K": {"300 K": [650, 452, 259, 102], "600 K": [750, 552, 355, 173], "900 K": [803, 604, 407, 216]}, "seebeck_coefficient_with_scattering_by_density_of_states_microvolt_per_K": {"300 K": [589, 391, 199, 53], "600 K": [684, 486, 290, 115], "900 K": [742, 544, 347, 160]}, "seebeck_coefficient_by_axis_microvolt_per_K": {"a": {"300 K": [660, 462, 269, 113], "600 K": [762, 563, 367, 182], "900 K": [811, 612, 415, 222]}, "b": {"300 K": [643, 445, 251, 90], "600 K": [737, 539, 343, 162], "900 K": [794, 595, 398, 209]}, "c": {"300 K": [650, 452, 259, 103], "600 K": [751, 553, 356, 175], "900 K": [804, 605, 408, 216]}}, "conductivity_over_relaxation_time_1e18_per_ohm_m_s": {"300 K": [0.012, 0.12, 1.2, 10], "600 K": [0.01, 0.1, 0.99, 9.0], "900 K": [0.0085, 0.084, 0.84, 7.9]}, "conductivity_over_relaxation_time_by_axis_1e18_per_ohm_m_s": {"a": {"300 K": [0.011, 0.11, 1.1, 10], "600 K": [0.01, 0.1, 0.99, 9.4], "900 K": [0.0088, 0.088, 0.88, 8.4]}, "b": {"300 K": [0.014, 0.14, 1.4, 11], "600 K": [0.011, 0.11, 1.0, 9.0], "900 K": [0.0084, 0.084, 0.84, 7.6]}, "c": {"300 K": [0.011, 0.11, 1.1, 9.6], "600 K": [0.0095, 0.095, 0.94, 8.6], "900 K": [0.0081, 0.081, 0.8, 7.5]}}, "fermi_level_below_the_valence_band_top_eV": {"300 K": [-0.13, -0.07, -0.01, 0.09], "600 K": [-0.33, -0.21, -0.09, 0.06], "900 K": [-0.54, -0.37, -0.19, 0.01]}, "conductivity_mass_in_electron_masses": {"300 K": [2.3, 2.3, 2.4, 2.8], "600 K": [2.8, 2.8, 2.9, 3.1], "900 K": [3.3, 3.3, 3.4, 3.6]}, "seebeck_mass_in_electron_masses": {"300 K": [3.4, 3.4, 3.4, 3.7], "600 K": [3.6, 3.6, 3.7, 3.8], "900 K": [3.7, 3.7, 3.7, 3.7]}, "highest_power_factor_over_relaxation_time_1e10_W_per_m_K2_s": {"300 K": 11, "600 K": 27, "900 K": 37}, "doping_at_that_power_factor_per_cm3": {"300 K": 5e+20, "600 K": 1e+21, "900 K": 1e+21}, "seebeck_coefficient_at_that_power_factor_microvolt_per_K": {"300 K": 136, "600 K": 173, "900 K": 216}, "gap_of_these_bands_eV": 5.17}, "ground_state": {"method": "r²SCAN", "program": "dft", "energy_above_hull_meV_per_atom": 44, "magnetic_order": "none"}, "notes_on_the_results": {"notes": ["The bands are r²SCAN's, corrected by a fit to HSE06's own levels at 40 k-points. Near the edges the fit misses a point that is left out of it by about 3 meV, on average.", "The bands have a gap of 5.17 eV, against a gap of 4.19 eV in r²SCAN with spin–orbit coupling.", "Within 0.3 eV of their top, the valence bands have maxima at the zone-boundary point k = (0, 0.5, 0) (one valley, shared by 2 bands) and at the zone-boundary point k = (0.5, 0, 0.5) (one valley, 0.28 eV lower). Here k is in the reciprocal axes of the conventional cell. Valleys with a barrier of under 15 meV between them count as one.", "The highest power factor is sought among the dopings of 10¹⁷ to 10²¹ per cm³ that give the coefficient the carriers' own sign, and leave the Fermi level within 0.5 eV of the gap. At 600 and 900 K it is still rising at one of those limits.", "The remaining notes are on the crystal's structure and ground state.", "The crystal lies 44 meV per atom above another structure of this formula, a measured one (COD 9017370) in space group Pbca."]}, "run_times": {"this_property": ["r²SCAN+SOC single point with band energies, 8 runs (20 atoms, 54 k-points): from 10 s (bands at 8 k-points) to 37 s (bands at 64 k-points) on 16 vCPUs (AMD EPYC), summing to 3.3 min.", "Gaussian-process model of a hybrid's correction to the bands, 3 runs: 2 s each on 4 vCPUs (Intel Xeon), summing to 6 s.", "HSE06+SOC single point with band energies, 4 runs (20 atoms, 24 k-points, light settings): from 59 s (bands at 6 k-points) to 71 s (bands at 9 k-points) on 32 vCPUs (AMD EPYC), summing to 4.3 min.", "BoltzTraP2, band interpolation and Boltzmann transport (20 atoms, 14 bands, 237 irreducible k-points): 6 s on 4 vCPUs (Intel Xeon).", "BoltzTraP2, band interpolation and search for valleys (20 atoms, 14 bands, 237 irreducible k-points): 4 s on 4 vCPUs (Intel Xeon).", "Together these used 3.2 vCPU-hours."]}}